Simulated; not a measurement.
{"formula": "La6SnS5", "space_group": "C2/m", "property": "band gap", "method": {"name": "HSE06, without phonons or spin–orbit coupling, but for the values that name the coupling", "program": "dft", "known_error": "In our tests HSE06 closed several narrow gaps, of up to 0.3 eV, and an optical one of 0.75 eV. A zero can also be false where the real crystal has a lower symmetry."}, "notes": ["The calculation keeps the crystal's symmetry, so it could miss a gap that needs orbitals or charges to order, or atoms to pair."], "structure": {"cell": {"a": 7.346, "b": 12.731, "c": 7.341, "beta": 109.54}, "sites": [["La", "4i", 0.2596, 0, 0.7424], ["La", "8j", 0.241, 0.3275, 0.7413], ["Sn", "2a", 0, 0, 0], ["S", "2d", 0, 0.5, 0.5], ["S", "4g", 0, 0.3326, 0], ["S", "4h", 0, 0.1618, 0.5]], "relaxed_in": "r²SCAN+rVV10", "starting_structure": "a calculated one from the Alexandria database"}, "values": {"band_gap_eV": 0.0, "band_gap_with_spin_orbit_eV": 0.0}, "ground_state": {"method": "r²SCAN+rVV10", "program": "dft", "energy_above_hull_meV_per_atom": 31, "band_gap_eV": 0.0, "band_gap_with_spin_orbit_eV": 0.0, "magnetic_order": "none"}, "notes_on_the_results": {"notes": ["When HSE06 is made self-consistent with spin–orbit coupling, there is still no gap."]}, "run_times": {"this_property": ["HSE06 single point with band energies (12 atoms, 60 k-points, bands at 8 k-points): 36 s on 16 vCPUs (AMD EPYC).", "r²SCAN+SOC single point with band energies (12 atoms, 100 k-points, with a search for the band edges over many further k-points): 38 s on 16 vCPUs (AMD EPYC).", "HSE06+SOC single point with band energies (12 atoms, 60 k-points, bands at 4 k-points): 2.9 min on 32 vCPUs (AMD EPYC).", "r²SCAN single point (12 atoms, 3×3×3 k-mesh): 10 s on 4 vCPUs (AMD EPYC).", "r²SCAN single point (12 atoms, 288 k-points): 14 s on 16 vCPUs (AMD EPYC).", "r²SCAN single point with band energies (12 atoms, 135 k-points, bands at 241 k-points): 21 s on 16 vCPUs (AMD EPYC).", "Together these used 2.0 vCPU-hours."]}}